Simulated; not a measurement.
{"formula": "NdAlO3", "space_group": "R-3c", "property": "the electronic and static permittivities, Born charges and optical vibrations at Γ", "method": {"name": "the dielectric response, starting from the crystal as relaxed in r²SCAN", "program": "our DFT code", "run_in": "r²SCAN", "as_run": ["Our DFT code calculated the response to a field and the vibrations at Γ by perturbation theory in r²SCAN, for the relaxed crystal."], "by_quantity": ["birefringence: r²SCAN, of the electrons alone, at long wavelengths; in size", "refractive index: r²SCAN, of the electrons alone, at long wavelengths"], "in_general": "Perturbation theory gives the electronic permittivity and, except in most magnets, the Born charges. Where it can't take the ground state's functional, another stands in. Harmonic vibrations give the ions' part. Against measurements, r²SCAN's electronic permittivity was typically 5% off (HSE06's 2%), at worst 31% high or 66% low, and the top frequency 3%. Across 120 crystals, r²SCAN's static permittivity was typically 4% off below 20, and 21% above. Our DFT code gives the electrons' response and force constants. A repeat uses VASP. Our own scripts take slopes where runs give only forces or Berry phases, impose symmetry and sum rules, find the modes, and apply Gonze and Lee's formulas.", "caveats": ["Our PAW files hold the 4f electrons of Nd in the core, as those of a trivalent ion, so its 4f moments and levels are left out unless a method treats that shell by name."]}, "notes": ["Our DFT code calculated the response to a field and the vibrations at Γ by perturbation theory in r²SCAN, for the relaxed crystal."], "values": {"electronic_permittivity": 4.24, "static_permittivity": 23.5, "refractive_index": 2.06, "birefringence": 0.028, "lowest_optical_vibration_at_Γ_in_cm⁻¹": 54, "highest_vibration_at_Γ_without_the_longitudinal_shift_in_cm⁻¹": 774, "highest_vibration_at_Γ_with_the_longitudinal_shift_in_cm⁻¹": 774}, "structure": {"cell": {"a": 5.335, "c": 12.915}, "sites": [["Nd", "6a", 0, 0, 0.25], ["Al", "6b", 0, 0, 0], ["O", "18e", 0.4515, 0, 0.25]], "relaxed_in": "r²SCAN", "starting_structure": "a calculated one from the Materials Project"}, "notes_on_the_results": {"notes": ["Electronic permittivity ε∞, with the ions held: 4.28 in the plane of a and b and 4.17 along c, with a mean of 4.24. Well below the gap and above the vibrations, the mean gives a refractive index of 2.060, and the birefringence is 0.028, with the lower index for a field along c.", "Born charges in e, as means over directions: Nd +4.22, Al +2.95, O −2.39.", "Static permittivity, with the ions free and the cell held: 20.0 in the plane of a and b and 30.5 along c, with a mean of 23.5. Of the 19.3 that the ions add to the mean, 7.47 comes from the vibration at 150 cm⁻¹ (kinetic energy 55% O, 33% Nd and 12% Al), 7.15 from that at 200 cm⁻¹ (53% O, 31% Nd and 15% Al) and 3.05 from that at 439 cm⁻¹ (62% Al and 38% O). The polar vibrations' mean frequency, weighted by what each adds and taken over inverse squares, is 190 cm⁻¹.", "Optical vibrations at Γ, without the longitudinal shift, run from 54 to 774 cm⁻¹, and number 27. The lowest one's kinetic energy is 84% O and 16% Nd, and the highest one's 100% O. With the field that a long polar wave brings, the polar vibrations reach 752 cm⁻¹ at most, so the highest frequency is still the 774 of one that isn't polar."]}, "run_times": {"this_calculation": ["Our DFT code, r²SCAN DFPT Γ-point phonons, permittivity and Born charges with their ground state (10 atoms, 108 k-points, 144-point k-mesh for the field's response in a reduced basis): 51 s on 16 vCPUs (AMD EPYC)."]}}